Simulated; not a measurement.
{"formula": "SiC", "crystal": "4H-SiC", "space_group": "P6_3mc", "property": "how much a point defect lowers the lattice thermal conductivity", "of": {"defect": "Pd on Si's site", "site": "2b (0.3333, 0.6667, 0.25)", "charge": -1, "unpaired_electrons": 3, "guest's_distance_from_that_site_in_r²SCAN_Å": 0.01, "masses_amu": {"Pd": 106.4, "Si": 28.1}, "1e20_per_cm3_as_percent_of_the_atoms": 0.1}, "series": ["Defects on Si's site in 4H-SiC, at a charge of −1, as scatterers of heat", "Pd on Si's site in 4H-SiC, at each charge, as a scatterer of heat", "Pd on Si's site in different crystals, at a charge of −1, as a scatterer of heat"], "method": {"programs": "VASP 6.6.1 for the forces, phono3py 4.13 for three-phonon scattering and the Boltzmann equation, FourPhonon 1.3 for four-phonon scattering, and our own scripts for the sum over the three lowest branches, isotope scattering (by Tamura's formula), relaxations, force constants and T-matrix", "steps": ["The defect's spin and starting structure were taken from a separate search of ours in VASP, among several structures. By that search's energies in r²SCAN, set against HSE06's band edges, this is its stable charge for Fermi levels from 1.7 to 2.75 eV above the valence-band top, in a gap of 3.14 eV.", "It was relaxed in r²SCAN in supercells of 72 and 256 sites, and from r²SCAN's structure in HSE06 and in PBEsol in 72, each at that method's own lattice constants, in a uniform background charge, with its spin held. Since one k-point can distort a defect in the small supercell, r²SCAN relaxed it there with 3 symmetric ones, and the force that one alone then leaves was taken out of the other two methods' relaxations. Its distances and stretching constants are given for the large supercell in r²SCAN, and for the small one in the other two. ", "In each of those, force constants were calculated for the guest and its first neighbours, and for any far-moved or spin-bearing atoms and their neighbours, by moves of ±0.02 Å, with symmetry used for equivalent atoms. In r²SCAN's small supercell that was done for the nearest 17 atoms, out to about the second neighbours, and every method takes the outer ones' part from there. HSE06 and PBEsol take the change from the small supercell to the large one from r²SCAN. Further out, to about 8 Å, the change in the force constants comes from the defect's strain and the pure crystal's third-order constants.", "Each phonon's rate of scattering is the T-matrix's, which holds to all orders for one defect in an endless crystal (after Mingo and others, 2010). It's averaged over the defect's orientations, multiplied by the concentration, and added to the phonon's other rates. A rate that is given for a frequency is a weighted mean over the phonons within about 12% of it, each scaled to it as the fourth power (or within about 20% and as the square, for the pure crystal's). So near a sharp resonance it can be far from the rate at that very frequency. Mass and bonds interfere, so their separate parts don't add up to the whole. A resonance here is a frequency at which one scattering channel's phase shift rises through an odd multiple of π/2, where that channel scatters as strongly as it can. It may be sharp or very broad, and is counted only if the shift goes on by at least 0.1π before it falls back. The shifts are found with the crystal's spectrum smoothed over about 0.2% of its highest frequency, so a resonance that needs a sharper feature of that spectrum, such as a flat band's edge, isn't counted. In 200 tests on coarser grids of frequencies and wavevectors, 96% gave the same result within 3%. In the others the lowest resonance moved by up to 60%, or was found on only one grid.", "The pure crystal was relaxed in each method, at 0 K and with no thermal expansion. HSE06's was relaxed in r²SCAN with the hybrid's change in the forces and stress added, as found in a supercell of 72 atoms.", "Its harmonic force constants come from moving each atom by ±0.02 Å, in r²SCAN in a supercell of 256 atoms. HSE06's and PBEsol's are those, plus the method's own difference from r²SCAN in 72 atoms. Each supercell has one k-point, away from Γ, and a cutoff of 420 eV. The dipoles' long-range part has VASP's Born charges in PBEsol, and the electronic permittivity in r²SCAN from our DFT code. It's multiplied by 1.02 in HSE06 and 0.92 in PBEsol, as fitted to their distant force constants.", "Its third- and fourth-order constants were fitted to the forces in small, randomly shaken supercells, in r²SCAN and in PBEsol. HSE06 has no fit of its own. It takes r²SCAN's, with the third order multiplied by 1.03, the ratio of the two methods' cubic forces in one shaken supercell.", "The conductivity is the lattice's alone, with three-phonon, four-phonon and natural isotope scattering, and is a mean over directions unless one is named. Relaxation times were summed over a mesh of 3,703 wavevectors, except in the three lowest branches, which our own script summed over 6,000 distinct ones that crowd towards Γ. There the three- and four-phonon rates are interpolated, with the three-phonon ones near Γ calculated on meshes two and four times as fine. For longer waves than were calculated, both are taken to fall as the square of the frequency. What the full solution of the Boltzmann equation adds to the relaxation times' result was taken from a mesh of 1,125 wavevectors, and the tunnelling between branches was added."], "known_error": "This method missed our pass mark against measurements at 300 K. For 11 impurities that give few free carriers, r²SCAN's added thermal resistivity is typically off by a factor of 1.6, either way, where the mark was 1.5. The worst three are off by 2.5 to 3, and the conductivity itself typically by 22%. Of 21 pairs of their samples that differ clearly, 15 are in the right order. A twelfth impurity gave no result. It's much worse for dopants that give free carriers. For five in Si, 3C-SiC and GaN, the measured added resistivity is typically four times r²SCAN's, and can be far more, probably because the carriers' own scattering is left out. So these values aren't those of a crystal with that many free carriers. The change in the force constants is cut off beyond the nearest atoms, in every method alike. Against r²SCAN's own forces for a frozen sound wave, on ten dopants, that put the bonds' part of the scattering off by about 10% in the middle of the acoustic band, and by a typical factor of 1.5 (2.7 at worst) at the lowest frequencies tested, either way. Against published calculations of 12 defects, r²SCAN's added resistivity is within 40% for nine. For three shallow dopants it's about two to four times smaller than theirs, which we haven't explained."}, "results": {"r²SCAN": {"mean_conductivity_at_300_K_without_free_carriers_W_per_m_K": {"pure": 412, "1e17 per cm³": 407, "1e18 per cm³": 380, "1e19 per cm³": 301, "1e20 per cm³": 152, "1e21 per cm³": 47.5}, "defects_per_cm3_that_lower_it_by": {"a tenth": 1.5e+18, "half": 4.6e+19}, "with_1e20_defects_per_cm3": {"fall_at_300_K_percent": 63, "added_thermal_resistivity_at_300_K_m_K_per_kW": 4.1, "conductivity_at_300_K_with_part_of_the_scattering_W_per_m_K": {"the change of mass alone": 168, "the change of the bonds alone": 245}, "other_conductivities_W_per_m_K": {"across c, at 300 K": {"pure": 438, "with_defects": 157}, "along c, at 300 K": {"pure": 360, "with_defects": 143}, "at 200 K": {"pure": 898, "with_defects": 227}, "at 400 K": {"pure": 260, "with_defects": 118}, "at 600 K": {"pure": 150, "with_defects": 84.0}, "with boundaries that limit free paths to 20 nm, at 300 K": {"pure": 32.1, "with_defects": 25.0}, "with boundaries that limit free paths to 100 nm, at 300 K": {"pure": 93.8, "with_defects": 52.9}, "with boundaries that limit free paths to 1000 nm, at 300 K": {"pure": 233, "with_defects": 85.2}}, "below_which_half_of_the_heat_is_carried_by_relaxation_times_at_300_K": {"frequency_THz": {"pure": 5.1}, "free_path_nm": {"pure": 700}}, "mean_scattering_rates_of_phonons_at_300_K_per_ns": {"2 THz": {"by_the_defects": 1.2, "by_their_mass_alone": 0.69, "by_their_bonds_alone": 0.11, "in_the_pure_crystal": 1.9}, "3 THz": {"by_the_defects": 21, "by_their_mass_alone": 5.1, "by_their_bonds_alone": 0.63, "in_the_pure_crystal": 6.6}, "4 THz": {"by_the_defects": 730, "by_their_mass_alone": 31, "by_their_bonds_alone": 2.5, "in_the_pure_crystal": 6.6}, "6 THz": {"by_the_defects": 59, "by_their_mass_alone": 370, "by_their_bonds_alone": 44, "in_the_pure_crystal": 22}, "8 THz": {"by_the_defects": 73, "by_their_mass_alone": 86, "by_their_bonds_alone": 140, "in_the_pure_crystal": 30}, "12 THz": {"by_the_defects": 98, "by_their_mass_alone": 63, "by_their_bonds_alone": 90, "in_the_pure_crystal": 100}}}, "lowest_resonance": {"frequency_THz": 4.0}, "the_guest's_neighbours": [{"to": "3 C", "distance_Å": 2.08, "stretching_constant_eV_per_Å2": 7.6}, {"to": "1 C", "distance_Å": 2.1, "stretching_constant_eV_per_Å2": 7.3}], "Si's_neighbours_in_the_pure_crystal": [{"to": "4 C", "distance_Å": 1.89, "stretching_constant_eV_per_Å2": 10.0}], "principal_stiffnesses_against_moving_that_atom_alone_eV_per_Å2": {"Pd": [13.5, 13.6, 13.6], "Si in the pure crystal": [25.7, 26.5, 26.5]}}, "HSE06": {"mean_conductivity_at_300_K_without_free_carriers_W_per_m_K": {"pure": 454, "1e17 per cm³": 447, "1e18 per cm³": 414, "1e19 per cm³": 322, "1e20 per cm³": 159, "1e21 per cm³": 49.4}, "defects_per_cm3_that_lower_it_by": {"a tenth": 1.3e+18, "half": 4e+19}, "with_1e20_defects_per_cm3": {"fall_at_300_K_percent": 65, "added_thermal_resistivity_at_300_K_m_K_per_kW": 4.1, "conductivity_at_300_K_with_part_of_the_scattering_W_per_m_K": {"the change of mass alone": 176, "the change of the bonds alone": 266}, "other_conductivities_W_per_m_K": {"across c, at 300 K": {"pure": 482, "with_defects": 164}, "along c, at 300 K": {"pure": 396, "with_defects": 149}, "at 200 K": {"pure": 973, "with_defects": 234}, "at 400 K": {"pure": 287, "with_defects": 124}, "at 600 K": {"pure": 165, "with_defects": 89.0}, "with boundaries that limit free paths to 20 nm, at 300 K": {"pure": 33.0, "with_defects": 25.6}, "with boundaries that limit free paths to 100 nm, at 300 K": {"pure": 98.2, "with_defects": 54.5}, "with boundaries that limit free paths to 1000 nm, at 300 K": {"pure": 251, "with_defects": 88.0}}, "below_which_half_of_the_heat_is_carried_by_relaxation_times_at_300_K": {"frequency_THz": {"pure": 5.1}, "free_path_nm": {"pure": 820}}, "mean_scattering_rates_of_phonons_at_300_K_per_ns": {"2 THz": {"by_the_defects": 1.2, "by_their_mass_alone": 0.7, "by_their_bonds_alone": 0.11, "in_the_pure_crystal": 1.8}, "3 THz": {"by_the_defects": 20, "by_their_mass_alone": 5.1, "by_their_bonds_alone": 0.61, "in_the_pure_crystal": 6.0}, "4 THz": {"by_the_defects": 700, "by_their_mass_alone": 31, "by_their_bonds_alone": 2.4, "in_the_pure_crystal": 5.9}, "6 THz": {"by_the_defects": 62, "by_their_mass_alone": 360, "by_their_bonds_alone": 39, "in_the_pure_crystal": 20}, "8 THz": {"by_the_defects": 73, "by_their_mass_alone": 86, "by_their_bonds_alone": 140, "in_the_pure_crystal": 30}, "12 THz": {"by_the_defects": 98, "by_their_mass_alone": 64, "by_their_bonds_alone": 88, "in_the_pure_crystal": 91}}}, "lowest_resonance": {"frequency_THz": 4.0}, "the_guest's_neighbours": [{"to": "3 C", "distance_Å": 2.07, "stretching_constant_eV_per_Å2": 8.3}, {"to": "1 C", "distance_Å": 2.08, "stretching_constant_eV_per_Å2": 7.8}], "Si's_neighbours_in_the_pure_crystal": [{"to": "4 C", "distance_Å": 1.88, "stretching_constant_eV_per_Å2": 10.5}], "principal_stiffnesses_against_moving_that_atom_alone_eV_per_Å2": {"Pd": [14.0, 14.2, 14.2], "Si in the pure crystal": [26.4, 27.1, 27.1]}}, "PBEsol": {"mean_conductivity_at_300_K_without_free_carriers_W_per_m_K": {"pure": 415, "1e17 per cm³": 409, "1e18 per cm³": 378, "1e19 per cm³": 292, "1e20 per cm³": 145, "1e21 per cm³": 45.9}, "defects_per_cm3_that_lower_it_by": {"a tenth": 1.2e+18, "half": 3.9e+19}, "with_1e20_defects_per_cm3": {"fall_at_300_K_percent": 65, "added_thermal_resistivity_at_300_K_m_K_per_kW": 4.5, "conductivity_at_300_K_with_part_of_the_scattering_W_per_m_K": {"the change of mass alone": 162, "the change of the bonds alone": 242}, "other_conductivities_W_per_m_K": {"across c, at 300 K": {"pure": 440, "with_defects": 149}, "along c, at 300 K": {"pure": 363, "with_defects": 136}, "at 200 K": {"pure": 888, "with_defects": 214}, "at 400 K": {"pure": 262, "with_defects": 113}, "at 600 K": {"pure": 151, "with_defects": 80.4}, "with boundaries that limit free paths to 20 nm, at 300 K": {"pure": 31.6, "with_defects": 24.4}, "with boundaries that limit free paths to 100 nm, at 300 K": {"pure": 92.0, "with_defects": 50.9}, "with boundaries that limit free paths to 1000 nm, at 300 K": {"pure": 230, "with_defects": 81.5}}, "below_which_half_of_the_heat_is_carried_by_relaxation_times_at_300_K": {"frequency_THz": {"pure": 4.9}, "free_path_nm": {"pure": 850}}, "mean_scattering_rates_of_phonons_at_300_K_per_ns": {"2 THz": {"by_the_defects": 1.5, "by_their_mass_alone": 0.82, "by_their_bonds_alone": 0.13, "in_the_pure_crystal": 2.2}, "3 THz": {"by_the_defects": 33, "by_their_mass_alone": 6.3, "by_their_bonds_alone": 0.74, "in_the_pure_crystal": 6.0}, "4 THz": {"by_the_defects": 600, "by_their_mass_alone": 42, "by_their_bonds_alone": 3.0, "in_the_pure_crystal": 5.8}, "6 THz": {"by_the_defects": 54, "by_their_mass_alone": 290, "by_their_bonds_alone": 71, "in_the_pure_crystal": 23}, "8 THz": {"by_the_defects": 91, "by_their_mass_alone": 74, "by_their_bonds_alone": 120, "in_the_pure_crystal": 35}, "12 THz": {"by_the_defects": 100, "by_their_mass_alone": 60, "by_their_bonds_alone": 92, "in_the_pure_crystal": 100}}}, "lowest_resonance": {"frequency_THz": 3.8}, "the_guest's_neighbours": [{"to": "3 C", "distance_Å": 2.06, "stretching_constant_eV_per_Å2": 8.1}, {"to": "1 C", "distance_Å": 2.08, "stretching_constant_eV_per_Å2": 7.7}], "Si's_neighbours_in_the_pure_crystal": [{"to": "4 C", "distance_Å": 1.89, "stretching_constant_eV_per_Å2": 10.1}], "principal_stiffnesses_against_moving_that_atom_alone_eV_per_Å2": {"Pd": [13.1, 13.3, 13.7], "Si in the pure crystal": [24.6, 25.3, 25.3]}}}, "agreement": "At 300 K, 1e20 of these defects per cm³ lower the mean conductivity by 63% in r²SCAN, 65% in HSE06 and 65% in PBEsol. So the methods agree closely on the added resistivity, whose largest value is 1.10 times the smallest. Beside that of the Si that it replaces, the guest's mean stiffness is 48% lower in r²SCAN, 47% lower in HSE06 and 47% lower in PBEsol. In every method the change of mass alone scatters more than that of the bonds. The lowest resonance is at 4.0 THz in r²SCAN, 4.0 THz in HSE06 and 3.8 THz in PBEsol.", "structure": {"host": {"cell_in_Å": {"r²SCAN": {"a": 3.076, "c": 10.071}, "HSE06": {"a": 3.069, "c": 10.048}, "PBEsol": {"a": 3.079, "c": 10.08}}, "sites_in_r²SCAN": [["Si", "2a", 0.0, 0.0, 0.0], ["Si", "2b", 0.3333, 0.6667, 0.25], ["C", "2a", 0.0, 0.0, 0.1874], ["C", "2b", 0.3333, 0.6667, 0.4381]], "starting_structure": "a calculated one from the Alexandria database"}, "the_guest's_place_in_r²SCAN_as_fractions_of_the_cell": [0.334, 0.667, 0.25], "nearby_atoms_in_r²SCAN_in_Å_from_the_guest_with_x_along_a_and_y_in_the_plane_of_a_and_b": [["Pd", 0.0, 0.0, 0.0], ["C", 0.0, -1.96, -0.69], ["C", -1.7, 0.98, -0.69], ["C", 1.7, 0.98, -0.7], ["C", 0.0, 0.0, 2.1], ["Si", 3.08, 0.0, 0.0], ["Si", 1.55, 2.67, 0.0], ["Si", -3.08, 0.0, 0.0], ["Si", -1.54, -2.67, 0.0], ["Si", 0.0, -1.79, -2.52], ["Si", -1.55, 0.89, -2.52], ["Si", -1.55, 2.67, 0.0], ["Si", 1.54, -2.68, 0.0], ["Si", 1.55, 0.89, -2.52], ["Si", 0.0, -1.78, 2.54], ["Si", -1.54, 0.89, 2.54], ["Si", 1.54, 0.89, 2.54]]}, "notes": {"on all the methods": ["These values are for this defect alone, spread at random, with no clusters or precipitates. The higher concentrations may be far more than the crystal can dissolve.", "A charged defect comes with free carriers or with other defects that balance its charge, and their own scattering is left out, as is any heat that carriers conduct. For a shallow dopant, the free carriers can scatter more than the dopant does.", "The charge's pull on the ions is included only within the supercell. In 16 tests in r²SCAN, carrying it on to 11 Å by Coulomb's law typically raised the added resistivity by about 10% (from −4 to +21%), so it's probably a little low here, unless other charges screen that pull. The rates at the lowest frequencies typically rose by half, and at most nearly threefold, while some others fell. In 56 more tests it moved the lowest resonance by over 10% in about a tenth, and at most by a factor of two.", "Scattering by the defect's spin, or by its hopping between equivalent distortions, is left out.", "In r²SCAN the defect has less symmetry in the small supercell than in the large one. So where HSE06 and PBEsol split neighbours or stiffnesses that are alike in r²SCAN, that's probably their small supercell's doing.", "Spin–orbit coupling is left out.", "In r²SCAN, the added resistivity at 1e20 per cm³ changes by 3.8% without the finest mesh of wavevectors, by relaxation times, and by 3.2% if the second neighbours' own force constants come from the strain alone.", "In the small supercell, one k-point leaves a force of up to 0.15 eV/Å in r²SCAN on the structure that was relaxed with several. So the defect feels its periodic images strongly there, and the other methods' differences from r²SCAN are less sure.", "The pure crystal's own force constants and scattering rates were calculated once beforehand, in 392 core-hours, which the runs below leave out.", "VASP prints its BRMIX warning once in a charged cell's first, rough run, since that starts from neutral atoms' density. That one is harmless."]}, "run_times": ["r²SCAN relaxation in VASP, 2 runs (72 to 256 atoms): 557 to 3,451 s each on 32 vCPUs (AMD EPYC, Intel Xeon).", "r²SCAN relaxation in VASP (72 atoms): 105 s on 16 vCPUs (AMD EPYC).", "r²SCAN force constants in VASP, 2 runs (72 atoms): 966 to 1,900 s each on 16 vCPUs (AMD EPYC).", "the change in the force constants, and the supercell's stability, 4 runs: 2 s each on 4 vCPUs (AMD EPYC, Intel Xeon).", "r²SCAN force constants in VASP, 3 runs (256 atoms): 4,349 to 6,173 s each on 32 vCPUs (AMD EPYC, Intel Xeon).", "the change in the force constants, matched between the supercells, 3 runs: 1 to 2 s each on 4 vCPUs (Intel Xeon).", "the T-matrix, and the Boltzmann equation in phono3py, 3 runs: 277 to 331 s each on 16 vCPUs (AMD EPYC).", "the scattering's phase shifts, for any resonances, 3 runs: 73 to 78 s each on 16 vCPUs (AMD EPYC, Intel Xeon).", "HSE06 relaxation in VASP (72 atoms): 611 s on 16 vCPUs (Intel Xeon).", "HSE06 single point, with the orbitals' phases, in VASP (72 atoms): 297 s on 16 vCPUs (Intel Xeon).", "HSE06 force constants in VASP, 2 runs (72 atoms): 1,059 to 1,911 s each on 16 vCPUs (AMD EPYC, Intel Xeon).", "PBEsol relaxation in VASP (72 atoms): 150 s on 16 vCPUs (AMD EPYC).", "PBEsol force constants in VASP (72 atoms): 587 s on 16 vCPUs (AMD EPYC)."]}